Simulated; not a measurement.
{"material": "HfO2 with Sr on 6.25% of the cation sites and compensating vacancies on 3.12% of the O sites, as a (001) film at +2% biaxial strain", "series": ["HfO2 with n Sr on cation sites and n anion vacancies, in a cell of 32 formula units, as a (001) film at +2% strain: the number n changes", "Fluorite oxides with 2 Sr on cation sites and 2 anion vacancies, in a cell of 32 formula units, as a (001) film at +2% strain: the host changes", "HfO2 with 2 Sr on cation sites and 2 anion vacancies, in a cell of 32 formula units, as a (001) film: the strain changes", "HfO2 with 2 X on cation sites and 2 anion vacancies, in a cell of 32 formula units, as a (001) film at +2% strain: the element X changes"], "method": "Plane-wave PAW DFT in our DFT code, with static nuclei, in a neutral periodic cell of 32 formula units, Hf30Sr2O62. Structures were searched with the learned potential PET-MAD, which also proposed the steps, and relaxed on r²SCAN+rVV10's forces at the k-point (¼, ¼, ¼). Values in r²SCAN, PBEsol and LDA are each relaxed again in that functional, on its own lattice, and HSE06's are single points on the r²SCAN+rVV10 structures. Energies, gaps and charges are taken on four k-points that include Γ, after a search for lower electronic states, which also tries spin in the main method, and in the others if the gap is narrow. A gap is between the last filled and the first empty level there, a defect's included. The smooth cutoff is centred at 570 eV, or 510 eV in HSE06. The film is a bulk cell with no surfaces, whose plane is held at this strain from the same composition's stress-free polar phase (positive is tensile). It can stretch and shear out of that plane. The polar phase's long axis is a, its polar and spacer layers alternate along b, and its polar axis is c. Space groups are those of the pure oxides. Each phase was tested for a plateau by relaxing its atoms further, towards 0.001 eV/Å, and then its cell if they moved, and any fall of over 0.5 meV per formula unit was kept. The cations are in one fixed quasi-random arrangement. Coordinations are Hoppe's effective ones, with their weighted bond lengths. PET-MAD tried each compensating vacancy or guest anion on each site in turn, separately in each stress-free phase. With several such vacancies that reaches only a few of their arrangements, so a phase's lowest one may lie several to tens of meV per formula unit under the one that is given. The search for the tetragonal phase leans against forms in which Hf and Zr lose their eighth bond, and of two searches for a sevenfold phase, one that keeps it whole is preferred to one that half collapses. Each rival phase is clamped to the same plane, in the lowest of the orientations that fit it best. The polar phase has the film's named orientation, and is listed again in its own lowest one, which is the fair match for its rivals. Lattices are in the first one's axes. The orientations that are tried follow the pure phase's shape and symmetry, so with dopants or vacancies an untried one can lie lower. The other methods keep the main one's orientations, which needn't be their lowest, as the functionals differ in how far they favour a denser one. A phase that wasn't found may last in an orientation that fits less well. Two cells' levels are lined up by the mean electrostatic potential at their O atoms. There is no vibrational, surface or interface energy.", "known_errors": ["The checks against measurements give mean differences, for r²SCAN+rVV10 unless another method is named. Our marks were set beforehand. A value's is in brackets, and changes between compositions or stresses have to be within 50% of their size, with 80% going the right way.", "The polar phase's lattice constants, against measured ones of HfO2 with Ce, Y or Zr and of ZrO2: 0.6% off on 16 values (mark 1%). This met our marks.", "The HSE06 gap, against a film of Hf0.5Zr0.5O2: 6% too high on 1 value (mark 10%). This met our marks.", "The tetragonal phase's energy over the monoclinic's at 0 K, against the heats of that change in hot HfO2 and ZrO2: 28% too high on 2 values (mark 30%); the change is 98% off. This missed our marks.", "Whether the dopants with which one lab found a high remanent polarisation (Y, La, Sr, Ba, Nd, Sm and Er) favour polar over monoclinic HfO2, at 6.25%, more than those with a low one (Al, Ga, In, Mg, Co and Ni): 42 of 42 pairs go the right way. This met our marks. The order within either group wasn't tested.", "Which way HfO2's phases move with more Y, Sr, Ba, Mg or Ce, against experiment: 5 of 6 go the right way. This met our marks. The wrong one is Mg's.", "Other dopants weren't checked, nor the effects of vacancies or strain.", "VASP's r²SCAN+rVV10 differs by 6% on 23 energies (of 36 meV per formula unit on average).", "In undoped crystals, on 33 energies (of 47 meV per formula unit on average), the differences from the RPA are 6% for r²SCAN+rVV10, 33% for r²SCAN, 13% for PBEsol, 35% for LDA and 50% for HSE06.", "A doped cell's stress-free phases are searched twice, the second time harder. So a lower form may remain.", "Another quasi-random arrangement of the dopants changed 84 energies between phases by 24% on average, and 28 meV per formula unit at most."], "energy_over_the_polar_phase_meV_per_formula_unit": {"monoclinic (P2₁/c)": {"r²SCAN+rVV10": -34.2, "r²SCAN": -52.5, "PBEsol": -51.0, "LDA": -38.4, "HSE06": -54.4, "methods_agree_on_the_sign": "yes"}, "antipolar orthorhombic (Pbca)": {"r²SCAN+rVV10": -31.5, "r²SCAN": -27.8, "PBEsol": -29.4, "LDA": -32.1, "HSE06": -21.2, "methods_agree_on_the_sign": "yes"}, "best-oriented polar": {"r²SCAN+rVV10": -19.1, "r²SCAN": -18.4, "PBEsol": -17.9, "LDA": -18.6, "HSE06": -12.6, "methods_agree_on_the_sign": "yes"}}, "lowest_of_these": {"r²SCAN+rVV10": "monoclinic", "r²SCAN": "monoclinic", "PBEsol": "monoclinic", "LDA": "monoclinic", "HSE06": "monoclinic"}, "changes": {"from": "HfO2 with Sr on 6.25% of the cation sites and compensating vacancies on 3.12% of the O sites, as a (001) film at 0% biaxial strain", "the monoclinic (P2₁/c) phase's energy over that of the polar phase in the film's named orientation, in meV per formula unit": {"r²SCAN+rVV10": -40.5, "r²SCAN": -43.4, "PBEsol": -39.5, "LDA": -38.3, "HSE06": -38.1, "methods_agree_on_the_sign": "yes"}, "the antipolar orthorhombic (Pbca) phase's energy over that of the polar phase in the film's named orientation, in meV per formula unit": {"r²SCAN+rVV10": -2.9, "r²SCAN": -1.1, "PBEsol": -2.9, "LDA": -4.3, "HSE06": 6.8, "methods_agree_on_the_sign": "no"}, "the best-oriented polar phase's energy over that of the polar phase in the film's named orientation, in meV per formula unit": {"r²SCAN+rVV10": -19.1, "r²SCAN": -18.4, "PBEsol": -17.9, "LDA": -18.6, "HSE06": -12.6, "methods_agree_on_the_sign": "yes"}, "the polar phase's gap, in eV": {"r²SCAN+rVV10": -0.08, "r²SCAN": -0.07, "PBEsol": -0.06, "LDA": -0.06, "HSE06": -0.08, "methods_agree_on_the_sign": "yes"}, "the polar phase's last filled and first empty levels, in eV": {"HSE06": [-0.01, -0.09]}}, "phases": {"polar orthorhombic (Pca2₁)": {"search": "PET-MAD relaxed 17 starts, of which 17 kept this phase, and r²SCAN+rVV10 refined 1.", "r²SCAN+rVV10": {"a_b_c_A": [5.363, 5.122, 5.036], "volume_per_cation_site_A3": 34.58, "by_element": {"Sr": {"coordination": 6.2, "bond_A": 2.465, "bader_charge_e": 1.6}, "Hf": {"coordination": 6.4, "bond_A": 2.134, "bader_charge_e": 2.72}, "O": {"coordination": 3.2, "bond_A": 2.138, "bader_charge_e": -1.37}}, "mean_anion_shifts_from_fluorite_A": {"tetragonal_along_a": 0.367, "polar_along_c": 0.254, "antipolar_along_c": 0.266}, "mean_stress_in_the_plane_GPa": 7.6, "rms_shift_from_the_pure_phase_A": 0.15}, "r²SCAN": {"a_b_c_A": [5.379, 5.136, 5.056], "angles_deg": [89.9, 89.9, 90.0]}, "PBEsol": {"a_b_c_A": [5.359, 5.123, 5.033]}, "LDA": {"a_b_c_A": [5.311, 5.081, 4.981]}, "gap_eV": {"r²SCAN+rVV10": 4.0, "r²SCAN": 4.07, "PBEsol": 3.54, "LDA": 3.49, "HSE06": 5.11}, "lowest_sites_found": [{"what": "anion vacancy", "bonded_sites": ["Hf", "Hf", "Sr"], "nearest_dopant_A": 2.1, "nearest_vacancy_A": 7.0}, {"what": "anion vacancy", "bonded_sites": ["Hf", "Hf", "Sr"], "nearest_dopant_A": 2.1, "nearest_vacancy_A": 7.0}]}, "monoclinic (P2₁/c)": {"search": "PET-MAD relaxed 18 starts, of which 18 kept this phase, and r²SCAN+rVV10 refined 2.", "r²SCAN+rVV10": {"a_b_c_A": [5.363, 5.122, 5.153], "angles_deg": [89.8, 98.6, 90.0], "volume_per_cation_site_A3": 34.99, "by_element": {"Sr": {"coordination": 5.9, "bond_A": 2.401, "bader_charge_e": 1.59}, "Hf": {"coordination": 6.4, "bond_A": 2.115, "bader_charge_e": 2.71}, "O": {"coordination": 3.3, "bond_A": 2.122, "bader_charge_e": -1.36}}, "mean_stress_in_the_plane_GPa": -0.7}, "r²SCAN": {"a_b_c_A": [5.379, 5.136, 5.166], "angles_deg": [89.8, 98.6, 90.0]}, "PBEsol": {"a_b_c_A": [5.359, 5.123, 5.153], "angles_deg": [89.8, 98.9, 90.0]}, "LDA": {"a_b_c_A": [5.311, 5.081, 5.109], "angles_deg": [89.9, 99.0, 90.0]}, "gap_eV": {"r²SCAN+rVV10": 3.95, "r²SCAN": 4.04, "PBEsol": 3.51, "LDA": 3.42, "HSE06": 5.05}, "last_filled_and_first_empty_levels'_shifts_from_the_polar_phase_eV": {"HSE06": [0.12, 0.07]}, "lowest_sites_found": [{"what": "anion vacancy", "bonded_sites": ["Hf", "Hf", "Sr"], "nearest_dopant_A": 2.0, "nearest_vacancy_A": 2.8}, {"what": "anion vacancy", "bonded_sites": ["Hf", "Hf", "Sr"], "nearest_dopant_A": 2.1, "nearest_vacancy_A": 2.8}]}, "antipolar orthorhombic (Pbca)": {"search": "PET-MAD relaxed 18 starts, of which 18 kept this phase, and r²SCAN+rVV10 refined 2.", "r²SCAN+rVV10": {"a_b_c_A": [5.363, 5.122, 4.965], "volume_per_cation_site_A3": 34.09, "by_element": {"Sr": {"coordination": 7.3, "bond_A": 2.543, "bader_charge_e": 1.61}, "Hf": {"coordination": 6.5, "bond_A": 2.131, "bader_charge_e": 2.72}, "O": {"coordination": 3.2, "bond_A": 2.132, "bader_charge_e": -1.37}}, "mean_stress_in_the_plane_GPa": 5.3}, "r²SCAN": {"a_b_c_A": [5.379, 5.136, 4.98]}, "PBEsol": {"a_b_c_A": [5.359, 5.123, 4.962]}, "LDA": {"a_b_c_A": [5.311, 5.081, 4.918]}, "gap_eV": {"r²SCAN+rVV10": 4.69, "r²SCAN": 4.72, "PBEsol": 4.15, "LDA": 4.12, "HSE06": 5.85}, "last_filled_and_first_empty_levels'_shifts_from_the_polar_phase_eV": {"HSE06": [-0.12, 0.63]}, "lowest_sites_found": [{"what": "anion vacancy", "bonded_sites": ["Hf", "Hf", "Sr"], "nearest_dopant_A": 2.0, "nearest_vacancy_A": 6.6}, {"what": "anion vacancy", "bonded_sites": ["Hf", "Hf", "Sr"], "nearest_dopant_A": 2.0, "nearest_vacancy_A": 6.6}]}, "tetragonal (P4₂/nmc)": {"search": "PET-MAD relaxed 1 start, of which 0 kept this phase, and r²SCAN+rVV10 refined 1.", "not_found": "In r²SCAN+rVV10 it distorted past our own limits for counting it as that phase. It ended 0.43 Å rms from the pure tetragonal phase, with 7 atoms over 0.7 Å from its sites, and 25% of the way to the antipolar phase. That end lies at -7.6 meV per formula unit from the polar phase."}, "best-oriented polar": {"search": "PET-MAD relaxed 18 starts, of which 18 kept this phase, and r²SCAN+rVV10 refined 2.", "r²SCAN+rVV10": {"a_b_c_A": [5.363, 5.122, 4.976], "volume_per_cation_site_A3": 34.17, "by_element": {"Sr": {"coordination": 6.1, "bond_A": 2.459, "bader_charge_e": 1.6}, "Hf": {"coordination": 6.4, "bond_A": 2.129, "bader_charge_e": 2.72}, "O": {"coordination": 3.2, "bond_A": 2.132, "bader_charge_e": -1.37}}, "mean_stress_in_the_plane_GPa": 4.4}, "r²SCAN": {"a_b_c_A": [5.379, 5.136, 4.994]}, "PBEsol": {"a_b_c_A": [5.359, 5.123, 4.976]}, "LDA": {"a_b_c_A": [5.311, 5.081, 4.928]}, "gap_eV": {"r²SCAN+rVV10": 4.09, "r²SCAN": 4.15, "PBEsol": 3.61, "LDA": 3.57, "HSE06": 5.2}, "last_filled_and_first_empty_levels'_shifts_from_the_polar_phase_eV": {"HSE06": [-0.03, 0.07]}}, "non-polar orthorhombic (Pbcn)": {"not_found": "It wasn't found without stress, so it wasn't tried as a film."}}, "r²SCAN+rVV10_structure_of_the_polar_phase": {"cell_A": [[10.726, 0.0, 0.0], [0.0, 10.244, 0.0], [0.011, 0.004, 10.072]], "fractional_positions": {"Sr": "0.0004 0.9911 0.9983; 0.2499 0.4926 0.2446", "Hf": "0.0163 0.0096 0.4999; 0.9820 0.2447 0.2497; 0.9796 0.2478 0.7530; 0.0144 0.5145 0.0056; 0.0217 0.5037 0.4966; 0.9903 0.7401 0.2540; 0.9903 0.7292 0.7292; 0.2297 0.0129 0.2561; 0.2330 0.0029 0.7465; 0.2556 0.2318 0.9792; 0.2652 0.2388 0.5054; 0.2333 0.5082 0.7529; 0.2694 0.7481 0.0043; 0.2696 0.7435 0.4974; 0.5141 0.0145 0.0027; 0.5196 0.0079 0.5031; 0.4997 0.2357 0.2605; 0.4840 0.2449 0.7504; 0.5092 0.5088 0.9964; 0.5139 0.5138 0.4974; 0.4862 0.7479 0.2524; 0.4826 0.7449 0.7500; 0.7425 0.0108 0.2456; 0.7350 0.0114 0.7481; 0.7627 0.2487 0.0017; 0.7687 0.2443 0.5012; 0.7358 0.5120 0.2564; 0.7310 0.5110 0.7504; 0.7473 0.7376 0.0096; 0.7670 0.7464 0.5014", "O": "0.1491 0.1597 0.1319; 0.1113 0.1460 0.3761; 0.1373 0.1373 0.6219; 0.1196 0.1558 0.8647; 0.0505 0.4090 0.1732; 0.1743 0.3983 0.4490; 0.0647 0.4134 0.6860; 0.1867 0.4154 0.9427; 0.1235 0.6656 0.1140; 0.1142 0.6465 0.3790; 0.1386 0.6425 0.6218; 0.1059 0.6404 0.8666; 0.0730 0.9120 0.2123; 0.1893 0.9165 0.4425; 0.0630 0.9076 0.6865; 0.1924 0.9015 0.9169; 0.3916 0.1400 0.1195; 0.3681 0.1133 0.3716; 0.3920 0.1109 0.6227; 0.3637 0.1022 0.8702; 0.4223 0.3514 0.4153; 0.3152 0.3392 0.6836; 0.4245 0.3455 0.9253; 0.3978 0.6278 0.1164; 0.3785 0.6222 0.3804; 0.3849 0.6057 0.6272; 0.3589 0.6135 0.8737; 0.3260 0.8593 0.1731; 0.4338 0.8523 0.4252; 0.3221 0.8423 0.6741; 0.4428 0.8476 0.9243; 0.6376 0.1426 0.1267; 0.6211 0.1399 0.3777; 0.6386 0.1462 0.6261; 0.6069 0.1431 0.8771; 0.5389 0.4070 0.1732; 0.6734 0.4044 0.4235; 0.5667 0.4116 0.6779; 0.6785 0.4150 0.9272; 0.6342 0.6364 0.1300; 0.6177 0.6468 0.3770; 0.6368 0.6441 0.6262; 0.6087 0.6448 0.8766; 0.5785 0.9070 0.1712; 0.6863 0.9077 0.4230; 0.5717 0.9081 0.6754; 0.6994 0.9120 0.9265; 0.8765 0.1251 0.1303; 0.8654 0.1059 0.3778; 0.8890 0.1126 0.6239; 0.8507 0.1266 0.8666; 0.8041 0.3487 0.1787; 0.9258 0.3457 0.4246; 0.8144 0.3485 0.6739; 0.9244 0.3578 0.9227; 0.8782 0.6101 0.1228; 0.8627 0.6109 0.3730; 0.8853 0.6027 0.6209; 0.8615 0.6478 0.8728; 0.8327 0.8526 0.1579; 0.9337 0.8394 0.4358; 0.8225 0.8457 0.6803"}}, "run_times": ["one phase's search with PET-MAD, and its r²SCAN+rVV10 relaxations in our DFT code, 5 runs (94 atoms): 1,306 to 2,548 s each on 4 vCPUs (AMD EPYC).", "one phase's search with PET-MAD, and its r²SCAN+rVV10 relaxations in our DFT code, 5 runs (94 atoms): 1,791 to 3,249 s each on 8 vCPUs (AMD EPYC).", "tighter r²SCAN+rVV10 relaxations of the phases in our DFT code, 5 runs (94 atoms): 66 to 89 s each on 8 vCPUs (AMD EPYC 9755, Intel Xeon).", "one phase's r²SCAN+rVV10 relaxations in our DFT code as a clamped film, with starts and steps from PET-MAD, 5 runs (94 atoms): 120 to 495 s each on 8 vCPUs (AMD EPYC 9755, Intel Xeon).", "r²SCAN+rVV10 single points in our DFT code, with a search for lower electronic states and Bader charges (94 atoms): 2,471 s on 8 vCPUs (AMD EPYC 9755).", "the phases, bands and saddle relaxed again in r²SCAN, in our DFT code, with steps from PET-MAD (94 atoms): 925 s on 8 vCPUs (AMD EPYC 9755).", "tighter r²SCAN relaxations of the phases in our DFT code (94 atoms): 241 s on 8 vCPUs (AMD EPYC 9755).", "r²SCAN single points in our DFT code, with a search for lower electronic states (94 atoms): 660 s on 8 vCPUs (AMD EPYC 9755).", "the phases, bands and saddle relaxed again in PBEsol, in our DFT code, with steps from PET-MAD (94 atoms): 665 s on 8 vCPUs (AMD EPYC 9755).", "tighter PBEsol relaxations of the phases in our DFT code (94 atoms): 279 s on 8 vCPUs (AMD EPYC 9755).", "PBEsol single points in our DFT code, with a search for lower electronic states (94 atoms): 259 s on 8 vCPUs (AMD EPYC 9755).", "the phases, bands and saddle relaxed again in LDA, in our DFT code, with steps from PET-MAD (94 atoms): 792 s on 8 vCPUs (AMD EPYC 9755).", "tighter LDA relaxations of the phases in our DFT code (94 atoms): 199 s on 8 vCPUs (AMD EPYC 9755).", "LDA single points in our DFT code, with a search for lower electronic states (94 atoms): 182 s on 8 vCPUs (AMD EPYC 9755).", "HSE06 single points in our DFT code, with a search for lower electronic states, 2 runs (94 atoms): 16 to 76 s each on one H100."]}